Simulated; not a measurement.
{"formula": "Ba2AgNi3F12", "space_group": "C2/m", "property": "orbital make-up of the electronic states", "method": {"name": "r²SCAN+U (U = 2.4 eV on Ni), with Löwdin's projections of the states", "program": "our DFT code", "known_error": "In our tests on eleven compounds of Cr to Ni, VASP's U, which acts on other orbitals than our DFT code's, gave the d states 1 to 9 points more of the valence edge, in one made the lowest empty state another band's, and moved the d states' centre up by up to 0.4 eV and the anion's p down by up to 0.6 in the five where those were compared, while another choice of orbitals often changes a share by 10 to 60% of itself."}, "notes": ["Our DFT code projects the states on free atoms' orbitals, made orthogonal by Löwdin's method, and our own script averages over energy, so counts and shares are approximate.", "A shell's centre is the mean energy of the middle 80% of its filled states, over all its element's atoms, and its marks are the means around their 10% and 90% points. Its count includes its share of the bonds, so a formally empty shell has one too.", "What a shell has below the lowest energy that is counted, as in the 2s bands of N, O and F, is left out, so its count can be short.", "Energies are from the valence-band top, and states are counted down to −12 eV, or −17 for Ba 5p. A shell may have gaps between its marks, so its centre is a mean and needn't be a level. Weight in a distant band can pull a mark far out, and the centre too.", "The U lowers the filled states of the shell that it acts on and raises the empty ones, so these figures depend on its size.", "The shares of the highest filled and the lowest empty state are means over any states that are degenerate with them. Those within 0.3 eV can differ, since a flatter band nearby can outweigh that state.", "The rest of the states lies in shells that aren't named, such as most elements' outer s, or in no orbital, as between the atoms. Most metals' empty p shells aren't projected on, so their neighbours' counts and shares take in part of that weight.", "The empty d shell of Ba is projected on for the shares, and not for the counts.", "The d shell of Ba is wide enough to take in part of the neighbours' states, so its weight in the filled states can be too high.", "These states are calculated without spin–orbit coupling, which would split Ba 5p.", "The remaining notes are on the crystal's structure and ground state.", "r²SCAN+U can choose the wrong magnetic order, or give one to a crystal that really has none."], "caution": "The crystal's structure or ground state is in some doubt; see the notes after the results.", "values": {"filled_shells": {"Ag 4d": {"electrons_per_atom": 9.3, "centre_eV": -2.84, "lower_mark_eV": -5.2, "upper_mark_eV": -1.3}, "Ba 5p": {"electrons_per_atom": 5.9, "centre_eV": -10.77, "lower_mark_eV": -11.0, "upper_mark_eV": -10.0}, "Ni 3d": {"electrons_per_atom": 8.1, "centre_eV": -1.93, "lower_mark_eV": -5.0, "upper_mark_eV": -0.4}, "F 2p": {"electrons_per_atom": 5.7, "centre_eV": -3.33, "lower_mark_eV": -5.2, "upper_mark_eV": -1.4}}, "shares_within_0.3_eV_of_the_valence_band_top_percent": {"Ni 3d": 65, "F 2p": 32, "Ba 5d": 1, "the rest": 1}, "shares_within_0.3_eV_of_the_conduction_band_bottom_percent": {"Ag 4d": 56, "F 2p": 40, "Ni 3d": 2, "the rest": 2}, "shares_of_the_highest_filled_state_percent": {"Ni 3d": 48, "F 2p": 48, "Ba 5d": 1, "the rest": 3}, "shares_of_the_lowest_empty_state_percent": {"Ag 4d": 58, "F 2p": 38, "Ba 5d": 1, "Ni 3d": 1, "the rest": 2}, "other_spins_edge_below_the_valence_band_top_eV": 0.06, "other_spins_edge_above_the_conduction_band_bottom_eV": 3.72, "top_and_bottom_have_opposite_spins": true}, "structure": {"cell": {"a": 11.837, "b": 7.143, "c": 7.249, "beta": 123.72}, "sites": [["Ag", "2a", 0, 0, 0], ["Ba", "4i", 0.3947, 0, 0.6452], ["Ni", "2c", 0, 0, 0.5], ["Ni", "4e", 0.25, 0.25, 0], ["F", "4i", 0.1577, 0, 0.4895], ["F", "4i", 0.325, 0, 0.0119], ["F", "8j", 0.0694, 0.2172, 0.7187], ["F", "8j", 0.16, 0.1962, 0.1663]], "relaxed_in": "r²SCAN+U (U = 2.4 eV on Ni)", "starting_structure": "a calculated one from the Alexandria database"}, "ground_state": {"method": "r²SCAN+U", "program": "our DFT code", "energy_above_hull_meV_per_atom": 79, "magnetic_order": "ferrimagnetic"}, "notes_on_the_results": {"notes": ["The highest energy at which Ba 5p holds most of the states is −10.56 eV, and the next band begins 4.35 eV above that.", "The remaining notes are on the crystal's structure and ground state.", "The crystal's relaxation moved far from the starting structure.", "The crystal's relaxation began in space group R-3m with 18 atoms in the primitive cell, and didn't keep that symmetry.", "The crystal has moments on Ag, which has no U, and in our tests on such compounds the gap in r²SCAN+U was typically a third of HSE06's."]}, "run_times": {"this_property": ["Our DFT code, r²SCAN+U single point with density of states, 2 runs (18 atoms, 5×5×5 k-mesh, 900-point k-mesh for the density of states, spin-polarised): 96 s to 1.9 min each on 16 vCPUs (AMD EPYC).", "Of these, the runs added for the analysis of the shells (methods run: r²SCAN+U) used 26 vCPU-minutes.", "Of these, the runs added for the analysis of the band edges (methods run: r²SCAN+U) used 31 vCPU-minutes.", "A calculation may also rest on runs that weren't added for it."]}}